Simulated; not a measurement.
{"material": "amorphous SiO₂/largely crystalline HfO₂ with an oxide layer of 75% Y and 25% Tl", "family": "dipole layers between amorphous silica and largely crystalline hafnia", "design": {"dopant": "Tl", "codopant": "Y", "share": 75}, "added_cations_1e14_per_cm2": {"Tl": 1.81, "Y": 5.44}, "method": "Learned potentials made this structure. NEP89 quenched the two films, and PET-MAD relaxed them, and then, with every mass set to 25 u, melted the middle of the stack at 5000 K, held it at 3200 K for 4.5 ps, cooled it to 1400 K in 9 ps and then to 100 K, and relaxed it. r²SCAN at 500 eV (PAW, Γ point, dipole correction) then relaxed it for up to 12 steps, towards 0.12 eV/Å. Atoms tagged 0 stayed where the potentials put them, and those tagged 2 moved as one body. The undoped stacks' and crystalline oxides' values were calculated beforehand in the DFT code, with the same PAW files. A threshold shift is the vacuum step of a blank, which is the same stack with a layer of HfO₂, less this stack's.", "check_against_measurements": "This method missed its check: for six elements, differences between mean shifts were 0.32 V off, where 0.25 was allowed and predicting no change gives 0.44. That supports a large change's direction, and not its size. The other quantities are unchecked. No measured shift was compared for Tl. Measured with Y alone, in other stacks: −0.14 V for 0.1 nm of its oxide, and −0.22 V for 0.7 nm (Zheng et al., IEEE Transactions on Electron Devices, 2022).", "limits": "There is no silicon channel, gate metal or fixed charge, and the layer was put at the interface by hand. The potentials have no explicit long-range electrostatics. PET-MAD's energies favour large dipoles more than r²SCAN's do, so it probably exaggerates differences between layers. The slab's free faces can set its gap. The melt's height is fixed by an assumed volume for each oxide, which the added thickness mostly repeats.", "note": "This is one small glass. Its step scatters from glass to glass by 0.6 to 1.2 V, depending on the layer, so only the mean of many is a prediction. A state's shares are as the DFT code divides it among the atoms, and another division would give other shares.", "zero_of_the_shifts": "The blank only adds HfO₂ to HfO₂, which should shift nothing, yet its vacuum step lies 0.26 ± 0.05 V from that of the stack with no layer, for an unknown cause. So the zero of these shifts is unsure by about that much, and those from the blank were mostly more negative than the measured ones.", "threshold_shift_of_all_cells_V": {"mean": -0.614, "standard_error": 0.071, "cells": 126, "mean_from_the_stack_with_no_layer": -0.345}, "r2SCAN": {"vacuum_step_hafnia_less_silica_eV": -0.644, "slab_gap_eV": 3.97, "highest_filled_state_shares": {"Si": 0.01, "O": 0.94, "Hf": 0.02, "Tl": 0.02, "Y": 0.02}, "lowest_empty_state_shares": {"Si": 0.01, "O": 0.43, "Hf": 0.25, "Tl": 0.2, "Y": 0.11}, "threshold_shift_V": -0.864, "largest_force_left_eV_per_angstrom": 0.11, "dopants": {"Tl": {"effective_coordination_number": 4.31, "oxygen_bond_angstrom": 2.676, "share_of_its_oxygens_on_Si": 0.8, "share_of_its_oxygens_on_Hf": 0.2}, "Y": {"effective_coordination_number": 4.73, "oxygen_bond_angstrom": 2.241, "share_of_its_oxygens_on_Si": 0.52, "share_of_its_oxygens_on_Hf": 0.43}}, "Si_O_Si_bridges": 42, "oxygens_on_one_Si": 12, "O_O_bonds": 0}, "structure_from_the_learned_potentials": {"cell_angstrom": [10.5, 10.5, 29.0], "elements": "Si O O O O O O Si O Si O O Si O Si Si O O O O O O O Si O Si Si Si O Si O O Si O Si O O O Si Si O O O O O O Si Si O O O O O O Si Si O O O O O Si Si O O O O Si O Si O Si O Hf Hf O Hf Hf Hf O O Hf Hf O O Hf Hf O Hf O O O O O O O Hf O Hf Hf O O O Hf O O O O O O Hf O O Hf O O O Hf O O O Hf O O O Hf O Hf O O O O O O O Hf Hf O Hf Hf O O O O Tl O O Y O Y Y O O O O O Y Y O Tl O Y", "tags": "000101010101000101100110101010011100000101101001111000110010110010111110122221212221221211212122211112212211221111111222222112211121212112212111111111111111111111", "positions_angstrom": [[4.192, 7.309, 6.242], [10.113, 2.678, 6.918], [5.676, 0.878, 5.12], [4.29, 4.598, 12.131], [7.445, 2.252, 6.626], [2.264, 5.598, 10.698], [2.158, 2.069, 6.397], [3.954, 8.871, 11.413], [2.629, 6.923, 6.015], [1.131, 2.832, 12.536], [1.363, 6.406, 8.343], [1.018, 7.822, 10.484], [7.486, 5.762, 8.577], [6.693, 7.176, 8.464], [5.198, 10.013, 5.939], [8.96, 0.196, 9.693], [8.448, 8.192, 6.376], [7.661, 5.269, 10.085], [4.7, 9.762, 12.525], [10.499, 6.681, 5.975], [5.989, 3.708, 5.252], [3.644, 2.712, 10.509], [0.234, 9.32, 12.41], [3.377, 1.341, 7.193], [0.638, 3.022, 16.2], [1.363, 6.176, 6.715], [0.062, 1.748, 15.28], [5.959, 2.256, 6.003], [3.646, 7.299, 12.011], [1.162, 3.162, 7.079], [6.44, 9.789, 6.961], [10.182, 5.697, 10.514], [1.033, 6.343, 9.888], [1.098, 0.551, 15.501], [8.837, 1.728, 7.223], [5.156, 6.067, 5.883], [8.263, 9.516, 8.779], [6.666, 4.734, 7.623], [5.213, 7.354, 9.08], [8.195, 6.412, 13.837], [4.788, 8.552, 5.336], [5.133, 1.94, 12.672], [4.785, 6.019, 9.92], [4.737, 2.256, 7.103], [8.318, 0.259, 11.154], [1.644, 3.34, 8.634], [6.424, 5.077, 6.029], [5.27, 0.461, 13.507], [8.97, 1.387, 15.514], [2.702, 2.658, 13.025], [0.756, 4.37, 12.597], [8.926, 6.031, 7.893], [8.643, 1.626, 8.831], [3.774, 10.405, 6.609], [3.99, 2.949, 12.084], [8.668, 6.079, 11.078], [4.245, 7.67, 7.84], [7.83, 5.786, 5.528], [4.944, 8.578, 10.148], [1.404, 4.589, 6.392], [8.378, 5.399, 12.554], [0.925, 9.389, 10.974], [8.938, 6.659, 6.383], [8.978, 0.225, 6.611], [4.562, 0.436, 14.949], [2.813, 1.052, 8.69], [0.079, 10.278, 9.876], [2.273, 2.263, 9.725], [1.186, 2.17, 10.979], [3.807, 5.848, 11.191], [8.479, 7.642, 11.195], [8.029, 9.513, 7.169], [6.864, 0.188, 13.8], [9.667, 1.553, 23.453], [4.419, 9.386, 22.352], [0.92, 7.947, 23.876], [6.168, 1.551, 23.453], [0.895, 3.109, 18.313], [9.667, 6.802, 23.452], [4.418, 9.669, 20.153], [2.669, 8.27, 22.059], [7.917, 9.389, 22.355], [2.669, 6.799, 23.449], [4.394, 4.369, 20.197], [0.915, 5.507, 23.819], [0.918, 4.136, 22.35], [9.681, 5.789, 19.729], [7.913, 5.509, 23.825], [2.693, 0.595, 19.704], [0.995, 9.712, 20.189], [7.919, 2.701, 23.879], [9.593, 2.004, 18.248], [6.168, 3.022, 22.064], [9.665, 7.193, 18.116], [7.919, 7.95, 23.88], [4.418, 7.948, 23.878], [7.917, 4.139, 22.353], [6.151, 4.407, 18.239], [7.965, 8.468, 18.508], [6.196, 0.55, 19.74], [7.87, 1.725, 20.022], [2.668, 3.019, 22.058], [4.416, 2.698, 23.878], [4.419, 8.355, 18.464], [7.913, 0.26, 23.828], [9.656, 0.3, 21.868], [2.748, 2.005, 18.12], [8.03, 5.781, 15.315], [0.921, 2.698, 23.877], [2.664, 0.295, 21.867], [2.636, 5.816, 19.743], [4.505, 1.717, 19.913], [4.486, 6.883, 19.948], [4.41, 3.198, 18.554], [6.344, 1.903, 17.892], [0.862, 6.931, 19.976], [7.748, 8.768, 16.376], [0.919, 9.386, 22.351], [9.667, 8.274, 22.064], [6.163, 0.299, 21.868], [0.915, 0.257, 23.82], [4.418, 4.137, 22.351], [2.665, 5.545, 21.866], [6.225, 7.171, 18.083], [2.714, 4.482, 18.191], [6.168, 6.799, 23.452], [6.162, 5.548, 21.866], [6.2, 5.812, 19.73], [0.956, 1.702, 19.861], [7.93, 6.932, 19.937], [4.419, 0.256, 23.823], [7.924, 4.395, 20.204], [6.169, 8.272, 22.064], [1.458, 6.005, 14.875], [9.656, 5.549, 21.867], [7.939, 3.17, 18.58], [9.689, 0.608, 19.771], [9.668, 3.023, 22.064], [2.668, 1.55, 23.451], [0.915, 8.436, 18.501], [4.418, 5.506, 23.822], [4.435, 8.329, 16.39], [6.221, 9.773, 18.197], [9.601, 4.52, 18.136], [8.08, 2.468, 12.588], [9.636, 7.228, 13.893], [7.87, 9.672, 20.213], [10.242, 6.614, 16.032], [0.893, 4.388, 20.106], [8.499, 9.21, 12.686], [6.268, 7.321, 15.832], [7.036, 7.536, 13.683], [0.166, 2.06, 13.595], [2.567, 9.666, 11.064], [9.646, 9.715, 18.352], [2.714, 9.795, 18.128], [2.677, 9.765, 15.895], [7.116, 0.388, 16.117], [2.67, 7.278, 18.338], [2.951, 4.3, 15.479], [0.987, 8.338, 16.48], [0.991, 6.434, 12.921]]}, "structure_after_r2SCAN": {"cell_angstrom": [10.5, 10.5, 29.0], "elements": "Si O O O O O O Si O Si O O Si O Si Si O O O O O O O Si O Si Si Si O Si O O Si O Si O O O Si Si O O O O O O Si Si O O O O O O Si Si O O O O O Si Si O O O O Si O Si O Si O Hf Hf O Hf Hf Hf O O Hf Hf O O Hf Hf O Hf O O O O O O O Hf O Hf Hf O O O Hf O O O O O O Hf O O Hf O O O Hf O O O Hf O O O Hf O Hf O O O O O O O Hf Hf O Hf Hf O O O O Tl O O Y O Y Y O O O O O Y Y O Tl O Y", "tags": "000101010101000101100110101010011100000101101001111000110010110010111110122221212221221211212122211112212211221111111222222112211121212112212111111111111111111111", "positions_angstrom": [[4.192, 7.309, 6.242], [10.113, 2.678, 6.918], [5.676, 0.878, 5.12], [4.324, 4.609, 12.103], [7.445, 2.252, 6.626], [2.311, 5.594, 10.648], [2.158, 2.069, 6.397], [3.971, 8.882, 11.374], [2.629, 6.923, 6.015], [1.214, 2.834, 12.472], [1.363, 6.406, 8.343], [1.028, 7.791, 10.497], [7.486, 5.762, 8.577], [6.693, 7.176, 8.464], [5.198, 10.013, 5.939], [8.993, 0.186, 9.67], [8.448, 8.192, 6.376], [7.675, 5.273, 10.084], [4.673, 9.784, 12.51], [10.499, 6.681, 5.975], [5.989, 3.708, 5.252], [3.669, 2.775, 10.425], [0.316, 9.364, 12.374], [3.377, 1.341, 7.193], [0.762, 3.28, 15.946], [1.363, 6.176, 6.715], [0.111, 1.937, 15.189], [5.959, 2.256, 6.003], [3.653, 7.309, 11.962], [1.162, 3.162, 7.079], [6.44, 9.789, 6.961], [10.219, 5.62, 10.461], [1.05, 6.319, 9.881], [1.124, 0.741, 15.505], [8.837, 1.728, 7.223], [5.156, 6.067, 5.883], [8.263, 9.516, 8.779], [6.666, 4.734, 7.623], [5.213, 7.354, 9.08], [8.331, 6.41, 13.796], [4.788, 8.552, 5.336], [5.236, 1.959, 12.475], [4.812, 6.01, 9.896], [4.737, 2.256, 7.103], [8.396, 0.25, 11.141], [1.644, 3.34, 8.634], [6.424, 5.077, 6.029], [5.367, 0.526, 13.36], [8.998, 1.683, 15.408], [2.787, 2.585, 12.933], [0.921, 4.384, 12.538], [8.926, 6.031, 7.893], [8.643, 1.626, 8.831], [3.774, 10.405, 6.609], [4.05, 2.962, 11.994], [8.735, 6.058, 11.05], [4.245, 7.67, 7.84], [7.83, 5.786, 5.528], [4.982, 8.588, 10.133], [1.404, 4.589, 6.392], [8.481, 5.377, 12.528], [0.956, 9.38, 10.917], [8.938, 6.659, 6.383], [8.978, 0.225, 6.611], [4.731, 0.652, 14.826], [2.813, 1.052, 8.69], [0.113, 10.25, 9.802], [2.294, 2.271, 9.699], [1.222, 2.139, 10.938], [3.833, 5.846, 11.16], [8.618, 7.628, 11.153], [8.029, 9.513, 7.169], [6.949, 0.204, 13.604], [9.863, 1.859, 23.15], [4.615, 9.693, 22.049], [1.116, 8.254, 23.574], [6.364, 1.858, 23.151], [1.114, 3.402, 18.073], [9.863, 7.109, 23.149], [4.596, 9.982, 19.858], [2.865, 8.576, 21.757], [8.113, 9.696, 22.053], [2.864, 7.106, 23.146], [4.591, 4.676, 19.894], [1.11, 5.813, 23.516], [1.114, 4.442, 22.048], [9.854, 6.098, 19.45], [8.109, 5.815, 23.523], [2.876, 0.883, 19.407], [1.178, 10.014, 19.884], [8.115, 3.008, 23.576], [9.803, 2.352, 18.008], [6.364, 3.328, 21.761], [9.809, 7.512, 17.867], [8.115, 8.257, 23.577], [4.613, 8.254, 23.575], [8.112, 4.445, 22.051], [6.333, 4.731, 17.935], [8.145, 8.769, 18.227], [6.373, 0.87, 19.46], [8.039, 2.043, 19.695], [2.864, 3.326, 21.756], [4.612, 3.005, 23.575], [4.584, 8.652, 18.21], [8.109, 0.566, 23.525], [9.852, 0.606, 21.566], [2.938, 2.302, 17.842], [8.139, 5.848, 15.286], [1.116, 3.004, 23.574], [2.859, 0.602, 21.564], [2.829, 6.111, 19.454], [4.683, 2.025, 19.64], [4.671, 7.188, 19.688], [4.612, 3.484, 18.264], [6.477, 2.223, 17.622], [1.037, 7.225, 19.681], [7.854, 9.02, 16.1], [1.114, 9.692, 22.048], [9.862, 8.58, 21.761], [6.359, 0.605, 21.565], [1.11, 0.563, 23.518], [4.614, 4.443, 22.048], [2.86, 5.851, 21.564], [6.396, 7.493, 17.86], [2.897, 4.784, 17.894], [6.364, 7.106, 23.15], [6.358, 5.854, 21.563], [6.38, 6.113, 19.447], [1.155, 1.999, 19.591], [8.106, 7.242, 19.674], [4.614, 0.563, 23.521], [8.142, 4.692, 19.868], [6.365, 8.579, 21.762], [1.672, 6.048, 14.766], [9.851, 5.855, 21.564], [8.121, 3.473, 18.246], [9.874, 0.911, 19.473], [9.863, 3.33, 21.761], [2.864, 1.856, 23.148], [1.072, 8.712, 18.205], [4.613, 5.812, 23.52], [4.587, 8.577, 16.138], [6.387, 10.094, 17.912], [9.852, 4.894, 17.775], [8.181, 2.489, 12.445], [9.778, 7.201, 13.849], [8.056, 9.991, 19.91], [10.436, 6.527, 15.973], [1.074, 4.686, 19.818], [8.604, 9.204, 12.673], [6.386, 7.516, 15.651], [7.187, 7.536, 13.55], [0.212, 2.085, 13.491], [2.597, 9.656, 10.975], [9.82, 10.033, 18.043], [2.878, 10.076, 17.824], [2.754, 9.925, 15.625], [7.126, 0.613, 15.905], [2.857, 7.579, 18.091], [3.108, 4.288, 15.267], [1.166, 8.43, 16.212], [1.119, 6.466, 12.86]]}, "run_times": ["melt and quench of 2 cells with the learned potential PET-MAD, 64 runs (162 atoms): 1,993 to 5,493 s each on 4 vCPUs (AMD EPYC, Intel Xeon).", "r²SCAN relaxation, 126 runs (162 atoms): 98 to 1,571 s each on 16 vCPUs (AMD EPYC, Intel Xeon).", "HSE06 single point, 3 runs (162 atoms): 834 to 1,563 s each on 16 vCPUs (Intel Xeon)."]}